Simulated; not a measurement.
{"formula": "BiSbTe3", "space_group": "P2/m", "property": "point defect", "of": {"defect": "La on Bi's site"}, "method": {"name": "DD-RSH-CAM supercell at one k-point, with the atoms relaxed from where r²SCAN+rVV10 left them after a search in PBEsol, and corrected for its size, with r²SCAN+rVV10's changes of energy in a larger supercell of 100 atoms", "program": "VASP 6.6.1, with our DFT code for the band gap and the permittivities, and pydefect 0.10.1 for the correction", "known_error": "This sort of defect wasn't checked systematically, but donors' levels deeper than 0.1 eV were 0.4 eV from measured ones on average, and anion vacancies' 0.2 eV; those tests had no larger supercell and no relaxation in the hybrid. This method failed a later check on impurities in Ge, which was that check's only host with a gap under 1 eV. It missed 3 of 7 measured levels, and we allowed at most a fifth. With each missed one put at a band edge, it was off by 30% of the gap on average, and a guess of mid-gap by 38%. That leaves out 23 more, which it hadn't settled or hadn't been run for."}, "notes": ["Those differ slightly, which adds to the error of any difference between the runs, and can by itself fail a check.", "Where La has a partly filled d or f shell, its levels are less sure, since its starting structures and spins come from semilocal functionals, and a hybrid too can misplace such a shell.", "An electron that might trap itself beside it wasn't sought. Only the nearest neighbours are listed, so longer bonds may be left out.", "The remaining notes are on the crystal's structure and ground state.", "The ground state's two gaps alone don't show whether spin–orbit coupling has inverted the bands.", "Without spin–orbit coupling, the gap in r²SCAN+rVV10 of a compound of Pb, Bi or Po can be far wider than the real one, as it is in PbTe and Bi₂Te₃.", "With spin–orbit coupling a gap in r²SCAN+rVV10 is usually too narrow, unless the bands are inverted, so it needn't be nearer the real one than the gap without."], "caution": "Some of these results are doubtful; see the notes after them.", "structure": {"cell": {"a": 7.521, "b": 4.338, "c": 10.715, "beta": 103.49}, "sites": [["Bi", "2m", 0.3964, 0, 0.1946], ["Sb", "2n", 0.1015, 0.5, 0.8087], ["Te", "1a", 0, 0, 0], ["Te", "1e", 0.5, 0.5, 0], ["Te", "2m", 0.207, 0, 0.6467], ["Te", "2n", 0.2762, 0.5, 0.3593]], "relaxed_in": "r²SCAN+rVV10", "starting_structure": "an ordered model of a disordered alloy, made by putting other elements into a structure from the Materials Project or the Crystallography Open Database and relaxing it with the learned potential PET-OMat"}, "values": {"host_band_gap_eV": 0.49, "stable_charges": [0], "transition_levels": []}, "ground_state": {"method": "r²SCAN+rVV10", "program": "our DFT code", "energy_above_hull_meV_per_atom": 0, "magnetic_order": "none"}, "notes_on_the_results": {"notes": ["Charges from +2 to −2 were calculated, in a supercell of 50 atoms whose images lie 11.5 Å apart. There, at one mean-value k-point, away from Γ, VASP relaxed 33 defect structures with PBEsol, and then, with r²SCAN+rVV10, the best at each charge that the defect held. A relaxation stops, often at its first step in the second functional, once it is predicted to gain under 4 meV more in the first or 8 meV in the second, and that gain is counted. One that runs out of steps may have up to 50 meV left. The size correction (after Kumagai and Oba) uses a static permittivity of 23 to 154 by axis, from our DFT code's perturbation theory with r²SCAN. That functional gives this crystal a direct gap of only 0.49 eV, so the permittivity is a rough one, from a coarse k-mesh that avoids the points of high symmetry.", "VASP then relaxed the perfect cell and two of the defect's structures in DD-RSH-CAM, on the same lattice but without dispersion forces. The perfect cell's atoms moved by up to 0.06 Å, which gained 0.08 eV, and the defect's structures were given the same moves beforehand. The valence-band top is the perfect cell's highest level, moved by r²SCAN's step from its k-point to the true top. The gap of 0.49 eV is DD-RSH-CAM's by our DFT code on r²SCAN's structure, plus the 0.01 eV by which relaxing widened it at the cell's k-point. These values leave out spin–orbit coupling, which narrows the ground state's gap by 0.37 eV. DD-RSH-CAM's share of exact exchange falls from 100% at short range to 3% at long range, which is the inverse of the crystal's electronic permittivity, and is half way between at 0.4 Å.", "With r²SCAN+rVV10, VASP also relaxed the states that are stable or nearly so in a larger supercell, of 100 atoms whose images lie 15.1 Å apart, and corrected them likewise. That changed their energies by +0.06 eV at 0. DD-RSH-CAM wasn't run in that cell, and its energies at those charges are given the same changes.", "The defect is neutral at every Fermi level, with no level found in the gap. No positive state was found to be stable in the gap. No negative state was found to be stable in the gap.", "Counting from the valence-band top, the study from r²SCAN+rVV10's energies, in HSE06's gap of 0.6 eV, has no level in the gap.", "At a charge of 0, it has 6 Te at 3.18 to 3.22 Å, where Bi had 6 Te at 3.06 to 3.22 Å.", "The defect's own relaxation in DD-RSH-CAM gained 0.04 eV at +2 and 0.01 eV at 0.", "The functionals r²SCAN+rVV10, HSE06 and DD-RSH-CAM agree that this defect stays neutral, with no donor or acceptor level. These results aren't independent: each hybrid starts from r²SCAN+rVV10's structures and spins and tries no other charge, and r²SCAN+rVV10 takes HSE06's band edges."]}, "run_times": {"this_property": ["Our DFT code, r²SCAN DFPT permittivity and Born charges with their ground state (10 atoms, 120 k-points, further k-points of its own for the field's response): 3.1 min on 16 vCPUs (AMD EPYC).", "Our DFT code, RPA@r²SCAN dielectric matrix at one q-point with its ground state (10 atoms, 2 k-points, 1,418 empty bands, 150 eV screening cutoff): 35 s on 16 vCPUs (AMD EPYC).", "Our DFT code, DD-RSH-CAM single point (10 atoms, 50 k-points): 3.5 min on 16 vCPUs (AMD EPYC).", "Our DFT code, DD-RSH-CAM's screened stand-in single point with band energies (10 atoms, 50 k-points, bands at 8 k-points): 4.7 min on 16 vCPUs (AMD EPYC).", "Our DFT code, r²SCAN single point, 2 runs (10 atoms): 9 s (30 k-points) and 19 s (120 k-points) on 4 vCPUs (AMD EPYC).", "Our DFT code, r²SCAN single point with band energies (10 atoms, 72 k-points, bands at 124 k-points): 15 s on 16 vCPUs (AMD EPYC).", "Our DFT code, r²SCAN single point with band energies, 3 runs (10 atoms): from 14 s (70 k-points, bands at 4 k-points) to 20 s (72 k-points, bands at 33 k-points) on 4 vCPUs (AMD EPYC), summing to 49 s.", "Our DFT code, HSE06 single point with band energies (10 atoms, 50 k-points, bands at 7 k-points): 4.8 min on 16 vCPUs (AMD EPYC).", "Our DFT code, r²SCAN DFPT permittivity and Born charges with their ground state (10 atoms, 30 k-points): 2.0 min on 16 vCPUs (AMD EPYC).", "Our DFT code, r²SCAN DFPT Γ-point phonons with their ground state (10 atoms, 30 k-points): 6.3 min on 16 vCPUs (AMD EPYC).", "pydefect, finite-size charge corrections, 32 runs: 2 to 5 s each on 4 vCPUs (AMD EPYC), summing to 95 s.", "Its runs, timed or not, include those on the perfect crystal, and the semilocal search for the defect's structures."]}}